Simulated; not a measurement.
{"formula": "C23H32O6", "space_group": "P1", "property": "effective masses", "method": {"name": "r²SCAN+rVV10 without spin–orbit coupling or phonons, as the bare bands' conductivity masses, averaged over each edge's carriers at 300 K", "program": "The DFT code and BoltzTraP2 26.3.1"}, "notes": ["A carrier's mass is the harmonic mean over directions.", "The distance to the next band is the least at one k-point, among the states within 0.1 eV of the edge.", "A density-of-states mass gives the effective density of states at 300 K, and can lie under the conductivity mass where a band isn't parabolic.", "Values are capped at 50 mₑ. A heavier mass is only rough, and the interpolation's noise can make it far too light.", "Coordinates of k are in the reciprocal axes of the conventional cell.", "The remaining notes are on the crystal's structure and ground state.", "In a crystal of molecules, the gap in r²SCAN+rVV10 was typically 35 to 45% narrower than by G₀W₀ in our tests."], "caution": "Some of these results are doubtful; see the notes after them.", "structure": {"cell": {"a": 7.258, "b": 7.553, "c": 10.06, "alpha": 100.6, "beta": 95.13, "gamma": 115.29}, "sites": [["C", "1a", 0, 0, 0], ["C", "1a", 0.0021, 0.8722, 0.7427], ["C", "1a", 0.0106, 0.413, 0.5366], ["C", "1a", 0.044, 0.0517, 0.8614], ["C", "1a", 0.0709, 0.3093, 0.6106], ["C", "1a", 0.0823, 0.8424, 0.184], ["C", "1a", 0.1275, 0.8993, 0.048], ["C", "1a", 0.1924, 0.5785, 0.5148], ["C", "1a", 0.3029, 0.4102, 0.642], ["C", "1a", 0.4363, 0.5527, 0.2249], ["C", "1a", 0.4901, 0.6594, 0.1097], ["C", "1a", 0.5722, 0.4542, 0.2504], ["C", "1a", 0.6405, 0.9675, 0.9437], ["C", "1a", 0.6784, 0.0109, 0.805], ["C", "1a", 0.7192, 0.8147, 0.1347], ["C", "1a", 0.7625, 1.0024, 0.2483], ["C", "1a", 0.7688, 0.8696, 0.9955], ["C", "1a", 0.7821, 0.5529, 0.2262], ["C", "1a", 0.8561, 0.725, 0.182], ["C", "1a", 0.9096, 0.1454, 0.8043], ["C", "1a", 0.9313, 0.1225, 0.6484], ["C", "1a", 0.9748, 0.3618, 0.8831], ["C", "1a", 0.9949, 0.9497, 0.6127], ["H", "1a", 0.0507, 0.1455, 0.0744], ["H", "1a", 0.0919, 0.7622, 0.9693], ["H", "1a", 0.1382, 0.458, 0.8861], ["H", "1a", 0.1465, 0.0053, 0.5832], ["H", "1a", 0.1235, 0.8235, 0.7533], ["H", "1a", 0.1421, 0.9827, 0.2656], ["H", "1a", 0.1642, 0.7592, 0.2132], ["H", "1a", 0.2926, 1.0008, 0.0606], ["H", "1a", 0.3427, 0.1383, 0.8484], ["H", "1a", 0.274, 0.4389, 0.2038], ["H", "1a", 0.3665, 0.4696, 0.7523], ["H", "1a", 0.3691, 0.3115, 0.5993], ["H", "1a", 0.3921, 0.7335, 0.0958], ["H", "1a", 0.3866, 0.9509, 0.463], ["H", "1a", 0.4583, 0.6593, 0.3222], ["H", "1a", 0.4547, 0.5446, 0.0143], ["H", "1a", 0.4948, 0.1578, 0.4204], ["H", "1a", 0.4746, 0.8691, 0.9321], ["H", "1a", 0.5448, 0.1094, 0.6736], ["H", "1a", 0.6269, 0.8673, 0.7288], ["H", "1a", 0.6564, 0.0649, 0.2247], ["H", "1a", 0.6749, 0.1087, 0.0176], ["H", "1a", 0.7416, 0.9638, 0.3471], ["H", "1a", 0.7216, 0.7238, 0.9217], ["H", "1a", 0.7787, 0.0769, 0.5881], ["H", "1a", 0.8552, 0.7424, 0.7408], ["H", "1a", 0.9209, 0.1214, 0.2624], ["H", "1a", 0.8868, 0.83, 0.5247], ["H", "1a", 0.8821, 0.4228, 0.8348], ["H", "1a", 0.854, 0.3802, 0.4945], ["H", "1a", 0.8871, 0.4942, 0.2583], ["H", "1a", 0.9514, 0.3702, 0.9895], ["O", "1a", 0.2044, 0.7044, 0.4512], ["O", "1a", 0.2558, 0.2003, 0.8802], ["O", "1a", 0.3651, 0.5761, 0.5767], ["O", "1a", 0.4861, 0.0935, 0.4966], ["O", "1a", 0.5498, 0.1016, 0.7697], ["O", "1a", 0.5108, 0.3034, 0.2978]], "relaxed_in": "r²SCAN+rVV10", "starting_structure": "a measured one from the Crystallography Open Database"}, "values": {"electron_mass_mₑ": 7.3, "electron_masses_by_direction_mₑ": {"along [110]": 2.7, "at 3° from [1−10]": 23, "normal to the ab plane": "over 50"}, "electron_density_of_states_mass_mₑ": 7.9, "effective_density_of_conduction_states_at_300_K_per_cm3": 5.6e+20, "conduction_bottom_at": "zone-boundary point k = (0.5, −0.5, 0.5)", "distance_to_the_next_conduction_band_eV": 0.24, "hole_mass_mₑ": 18, "hole_masses_by_direction_mₑ": {"at 8° from [110]": 8.2, "at 10° from [1−10]": 24, "normal to the ab plane": "over 50"}, "hole_density_of_states_mass_mₑ": 15, "effective_density_of_valence_states_at_300_K_per_cm3": 1.4e+21, "valence_top_at": "near k = (0.26, −0.34, 0.36)", "distance_to_the_next_valence_band_eV": 0.1}, "ground_state": {"method": "r²SCAN+rVV10", "program": "dft", "energy_above_hull_meV_per_atom": 134, "magnetic_order": "none"}, "notes_on_the_results": {"notes": ["Electrons, whose edge lies at the zone-boundary point k = (0.5, −0.5, 0.5): 2.74 mₑ along [110], 23.4 at 3° from [1−10] and 1200 normal to the ab plane, with a harmonic mean of 7.34. Their density-of-states mass, with all bands and valleys, is 7.94 mₑ. At the edge's own wavevector, the next band lies 0.38 eV higher. Among the states within 0.1 eV of the edge, that vertical distance falls to about 0.24 eV.", "The valence band comes within 0.02 eV of its top at the zone-boundary point k = (0.5, −0.5, 0.5) too.", "Holes, whose edge lies at a point near k = (0.26, −0.34, 0.36): 8.18 mₑ at 8° from [110], 24.3 at 10° from [1−10] and 930 normal to the ab plane, with a harmonic mean of 18.2. Their band comes within 0.02 eV of that edge at the zone-boundary point k = (0.5, −0.5, 0.5), where the gap counts as direct. Their density-of-states mass, with all bands and valleys, is 14.6 mₑ. At the edge's own wavevector, the next band lies 0.21 eV lower. Among the states within 0.1 eV of the edge, that vertical distance falls to about 0.10 eV.", "HSE06 puts the valence top at Γ, so the holes' masses may differ from these.", "The remaining notes are on the crystal's structure and ground state.", "Its volume ends 7% smaller than in the measured structure from which it began. The calculation leaves out thermal and zero-point expansion."], "on_the_method": {"known_error": "We have no test on crystals of molecules or on bands as narrow as its electrons' and holes', whose masses depend strongly on the functional, and whose real carriers often hop as small polarons."}}, "run_times": {"this_property": ["r²SCAN+rVV10 single point with band energies, 5 runs (61 atoms, 24 k-points): from 10 s (bands at 1 k-point) to 70 s (bands at 320 k-points) on 16 vCPUs, summing to 3.7 min.", "BoltzTraP2, band interpolation and Boltzmann transport (61 atoms, 5 bands, 321 irreducible k-points): 3 s on 4 vCPUs (Intel Xeon).", "Together these used 59 vCPU-minutes."]}}